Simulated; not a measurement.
{"formula": "AgCuCdSiS4", "space_group": "I-4", "property": "second-order optical susceptibility", "method": {"name": "r²SCAN perturbation theory to third order, for the electrons at low frequency with the ions held", "program": "The DFT code, with our own scripts for the figures over directions", "known_error": "In our tests on CdTe, ZnGeP₂, GaAs and ZnO, whose gaps in r²SCAN are under 1.5 eV, the largest entries were 1.2, 1.2, 1.35 and 3.2 times those measured with infrared light (ZnO's by Zu et al., arXiv:2304.14532), and a smaller entry was far rougher."}, "notes": ["The response has local fields but no excitons, and keeps r²SCAN's own gap, which is about 1.3 eV on its k-mesh, though a mesh can miss the band edges.", "d is half of χ⁽²⁾, in Voigt's notation with x, y and z along a, b and c. Symmetry, and Kleinman's at low frequency, gives the entries that aren't listed, and all change sign in the inverted crystal.", "A powder's d is Kurtz and Perry's root mean square over orientations, which ignores phase matching. The largest d is a size, without its sign.", "Miller's ratio is the powder's d over the cube of the mean linear susceptibility.", "Copper's filled 3d levels lie too high in r²SCAN, which often makes the gap far too narrow, so the electrons' response may be several times too large.", "The remaining notes are on the crystal's structure and ground state.", "r²SCAN puts Cu's and Ag's filled d levels too high, so such a compound's gap is typically 0.6 to 1.1 eV too narrow, and can close."], "structure": {"cell": {"a": 5.555, "c": 10.663}, "sites": [["Ag", "2a", 0, 0, 0], ["Cu", "2b", 0, 0, 0.5], ["Cd", "2c", 0, 0.5, 0.25], ["Si", "2d", 0, 0.5, 0.75], ["S", "8g", 0.1992, 0.2644, 0.6291]], "relaxed_in": "r²SCAN", "starting_structure": "a calculated one from the Open Quantum Materials Database"}, "values": {"powder_d_pm_per_V": 7.55, "largest_d_with_pump_and_harmonic_polarised_alike_pm_per_V": 10.3, "light_polarised_for_that_d": "at θ = 55° from z and φ = 17° from x", "d_pm_per_V": {"d31": 7.46, "d14": 4.91}, "refractive_indices_for_light_polarised": {"across c": 2.544, "along c": 2.536}, "miller_ratio_pm_per_V": 0.046}, "ground_state": {"method": "r²SCAN", "program": "dft", "energy_above_hull_meV_per_atom": 11, "magnetic_order": "none"}, "run_times": {"this_property": ["r²SCAN DFPT Raman tensors and χ⁽²⁾ with their ground state (8 atoms, 4×4×4 k-mesh, 8×8×8 k-mesh for the density and further k-points of its own for the field's response): 3.5 min on 16 vCPUs (AMD EPYC)."]}}